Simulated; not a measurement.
{"formula": "Ta6AlSb", "space_group": "Pm-3", "property": "relaxed structure and formation energy", "method": {"name": "r²SCAN", "program": "dft", "known_error": "On alloys and other crystals with few anions or none in our tests, it missed measured formation enthalpies by 0.05 eV per atom and volumes by 1.5% on average. Its competing phases and elements may have used any of our builds. Put on one zero, their energies agreed within 0.13 meV per atom in nine of ten, but about one magnetic run in fifty ended in another state."}, "notes": ["A learned potential took the relaxation's first steps, and DFT finished it. No distortion of lower symmetry was looked for, except any that an order of spins or orbitals brings, so the crystal may be unstable against one.", "The values with spin–orbit coupling rest on a further run, with no atom moved. All the others leave it out.", "The hull is built from a list of measured and predicted phases of these elements, in the same method. Most of those were relaxed by a learned potential and then loosely by DFT, which in a few left the potential's cell as it was.", "In our tests the cohesive energies of 22 transition metals missed by 0.4 eV per atom on average, and a compound carries its elements' errors in proportion.", "The states at the Fermi level are averaged over about 0.1 eV.", "The formation energy is relative to bcc Ta, fcc Al and rhombohedral Sb.", "Our list of phases has no other structure of this formula, so none was compared."], "structure": {"cell": {"a": 5.232}, "sites": [["Ta", "6f", 0.2471, 0, 0.5], ["Al", "1a", 0, 0, 0], ["Sb", "1b", 0.5, 0.5, 0.5]], "relaxed_in": "r²SCAN", "before_relaxation": {"source": "a calculated one, made by putting other elements into a structure from the Materials Project or the Crystallography Open Database and relaxing it with the learned potential PET-OMat", "space_group": "Pm-3", "cell": {"a": 5.257}, "sites": [["Ta", "6f", 0.2472, 0, 0.5], ["Al", "1a", 0, 0, 0], ["Sb", "1b", 0.5, 0.5, 0.5]]}}, "values": {"formation_energy_eV_per_atom": -0.159, "energy_above_hull_meV_per_atom": 47, "cohesive_energy_eV_per_atom": 6.89, "band_gap_eV": 0.0, "states_at_fermi_level_per_eV_per_atom": 1.33, "unenhanced_sommerfeld_coefficient_mJ_per_K2_per_mol_of_atoms": 3.14, "density_g_per_cm3": 14.31, "volume_Å3_per_atom": 17.9, "magnetic_order": "none", "formation_energy_with_spin_orbit_eV_per_atom": -0.166, "band_gap_with_spin_orbit_eV": 0.0, "states_at_fermi_level_with_spin_orbit_per_eV_per_atom": 1.33, "dimensions_of_bonding": 3, "is_polar": false, "nearest_neighbours_Å": {"Ta–Ta": 2.59, "Ta–Al": 2.92, "Ta–Sb": 2.93}, "neighbours": {"Ta": "10 Ta (1 at 2.59, 1 at 2.65 and 8 at 3.20 Å), 2 Al at 2.92 Å and 2 Sb at 2.93 Å", "Al": "12 Ta at 2.92 Å [icosahedron]", "Sb": "12 Ta at 2.93 Å [icosahedron]"}, "lowest_mixture_of_other_formulas": [{"formula": "Ta2Al", "space_group": "P4_2/mnm", "share_of_atoms": 0.375, "formation_energy_eV_per_atom": -0.302, "structure_is_from": "the Materials Project"}, {"formula": "Ta3Sb", "space_group": "Pm-3n", "share_of_atoms": 0.375, "formation_energy_eV_per_atom": -0.164, "structure_is_from": "the Materials Project"}, {"formula": "Ta7Sb", "space_group": "F4_132", "share_of_atoms": 0.25, "formation_energy_eV_per_atom": -0.125, "structure_is_from": "our own calculations"}], "energy_above_that_mixture_meV_per_atom": 47}, "notes_on_the_results": {"notes": ["No lower state came from starting with parallel or opposed spins."]}, "run_times": {"relaxation_and_ground_state": ["The learned potential PET-MAD, first guess at the structure, which DFT may not use (8 atoms): 9 s on 4 vCPUs (Intel Xeon).", "r²SCAN single point, 12 runs: from 4 s (8 atoms, 250 k-points, light settings) to 44 s (16 atoms, 128 k-points, spin-polarised, light settings) on 4 vCPUs, summing to 2.7 min.", "r²SCAN relaxation (8 atoms, 250 k-points, 4 steps): 6 s on 4 vCPUs (Intel Xeon 6975P-C).", "r²SCAN single point with band energies (8 atoms, 432 k-points, bands at 100 k-points): 13 s on 4 vCPUs (Intel Xeon 6975P-C).", "r²SCAN single point with density of states (8 atoms, 128 k-points, 1,024-point k-mesh for the density of states): 8 s on 4 vCPUs (Intel Xeon Platinum 8488C).", "r²SCAN+SOC single point with density of states (8 atoms, 128 k-points, 1,024-point k-mesh for the density of states): 51 s on 4 vCPUs (Intel Xeon Platinum 8259CL).", "Together these used 17 vCPU-minutes."]}}